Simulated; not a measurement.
{"formula": "SrCdAsH", "space_group": "P6_3mc", "property": "band gap", "method": {"name": "HSE06, without phonons or spin–orbit coupling, but for the values that name the coupling", "program": "dft", "known_error": "In our tests on 150 semiconductors to which it gave 1 to 4 eV, HSE06 missed the measured gap by 0.3 eV on average, and was up to about 1 eV too narrow in ionic ones."}, "notes": ["HSE06's band edges were sought on its k-mesh, at points where the ground state's bands lie at or near their edges, and where its own levels pointed to a narrower gap. So a place that symmetry doesn't fix is usually taken from those bands, and is only rough.", "In our tests on 16 gaps under 4 eV, HSE06 with the coupling was 0.2 eV narrower than measured on average, and it can be 1 eV narrower in an ionic crystal.", "Coordinates of k are in the reciprocal axes of the conventional cell."], "structure": {"cell": {"a": 4.447, "c": 10.368}, "sites": [["Sr", "2b", "1/3", "2/3", 0], ["Cd", "2a", 0, 0, 0.2443], ["As", "2b", "1/3", "2/3", 0.321], ["H", "2a", 0, 0, 0.0629]], "relaxed_in": "r²SCAN", "starting_structure": "a calculated one from the Alexandria database"}, "values": {"band_gap_eV": 1.82, "gap_type": "indirect, but nearly direct", "valence_top_at": "near k = (0.02, 0, 0)", "conduction_bottom_at": "Γ", "least_direct_gap_eV": 1.84, "least_direct_gap_at": "Γ", "band_gap_with_spin_orbit_eV": 1.75}, "ground_state": {"method": "r²SCAN", "program": "dft", "energy_above_hull_meV_per_atom": 0, "band_gap_eV": 1.5, "magnetic_order": "none"}, "notes_on_the_results": {"notes": ["At their nearest, the two edges' k-points lie 0.03 Å⁻¹ apart.", "The gap with spin–orbit coupling is HSE06's, less the 0.07 eV that the coupling takes from the gap in r²SCAN on this structure."]}, "run_times": {"this_property": ["HSE06 single point with band energies (8 atoms, 108 k-points, bands at 3 k-points): 30 s on 16 vCPUs (AMD EPYC).", "r²SCAN+SOC single point with band energies (8 atoms, 75 k-points, with a search for the band edges over many further k-points): 13 s on 16 vCPUs (AMD EPYC).", "Together these used 11 vCPU-minutes.", "Of these, the runs added for a study of the band edges with spin–orbit coupling (methods run: r²SCAN+SOC) used 3.5 vCPU-minutes.", "A calculation may also rest on runs that weren't added for it."]}}